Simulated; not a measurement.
{"formula": "Tl2CaNpS4", "space_group": "P2/m", "property": "magnetic ordering temperature, exchange couplings and magnons", "method": {"name": "r²SCAN+rVV10 fit to collinear orders' energies, with a classical Monte Carlo", "program": "The DFT code and UppASD 6.0.2", "known_error": "Our tests had too few crystals with such spins to give its error."}, "notes": ["The couplings are from the energies of collinear orders, with the relaxed crystal held. 16 runs were made, in cells of up to 32 atoms. The k-meshes have 24 to 48 points.", "The Curie–Weiss temperature is much rougher than an ordering temperature, and can have the wrong sign where couplings compete.", "With the same couplings, quantum spins S would have mean-field and Curie–Weiss temperatures (S + 1)/S times as large as these classical ones.", "The remaining notes are on the crystal's structure and ground state.", "A partly filled 5f shell has several states in r²SCAN, and a calculation can end in one that is up to 0.1 eV per atom above the lowest, with another gap and another ranking of the magnetic orders.", "The ground state's moments on neptunium are the spins alone, without the orbital moments that spin–orbit coupling brings. The real moments on neptunium, and their order, may be quite different, or they may vanish.", "r²SCAN puts the filled 5f levels of neptunium too high and the empty ones too low, so the real gap may be much wider than r²SCAN's.", "r²SCAN+rVV10 can choose the wrong magnetic order, or give one to a crystal that really has none."], "caution": "Some of these results are doubtful; see the notes after them.", "values": {"neel_temperature_K": null}, "structure": {"cell": {"a": 6.965, "b": 4.068, "c": 7.765, "beta": 107.36}, "sites": [["Tl", "1a", 0, 0, 0], ["Tl", "1e", 0.5, 0.5, 0], ["Ca", "1f", 0, 0.5, 0.5], ["Np", "1g", 0.5, 0, 0.5], ["S", "2m", 0.2504, 0, 0.7004], ["S", "2n", 0.2775, 0.5, 0.2991]], "relaxed_in": "r²SCAN+rVV10", "starting_structure": "a calculated one from the Alexandria database"}, "ground_state": {"method": "r²SCAN+rVV10", "program": "dft", "energy_above_hull_meV_per_atom": 16, "magnetic_order": "antiferromagnetic"}, "notes_on_the_results": {"notes": ["The fit is too poor for any of the figures below to be given as a value. Such a misfit comes from couplings of more than two spins, from orbitals that are filled differently in different orders, or from longer couplings than could be fitted.", "They are fitted to E = −Σ J e·e over pairs of unit vectors, so a positive J favours parallel spins. There are 5 couplings, out to 8.1 Å, which take in those of longer bonds. Of the couplings, 4 are too small to tell from none, and taken as none. The fit misses the energies by 0.82 meV per spin, where those energies span 3.8 meV per spin. The spins are Np 3.0 μB, by the orders' net moments. Spin–orbit coupling is left out, and the functional describes the f moments of Np badly, so what follows may be far from the truth.", "The chief couplings in meV, each with the first atom's number of such neighbours: Np–Np +1.02 (2 at 4.07 Å).", "All of one atom's couplings add up to: Np +2.05 meV.", "In the model this order is stable against every small turn, so no spiral, canting or other order lies lower.", "In a classical Monte Carlo (UppASD) it orders at 0.16 K, against 7.9 K in mean field. Its couplings of over a twentieth of the strongest join the spins only into chains. The Monte Carlo's figure then rests on what little holds the order together, and on the shape of the sample that was simulated, so it isn't given as a value. Whether and where the real crystal orders would also depend on quantum fluctuations and on the anisotropy, which is left out. The Curie–Weiss temperature is +7.9 K for these classical spins.", "Magnons, by UppASD's linear spin-wave theory without anisotropy: their band is 2.7 meV wide, and a softer mode lies below the long waves, so no speed is given for them."]}, "run_times": {"this_property": ["r²SCAN+rVV10 single point, 16 runs (spin-polarised): from 52 s (16 atoms, 48 k-points) to 24 min (32 atoms, 24 k-points) on 16 vCPUs, summing to 56 min.", "UppASD, classical Heisenberg Monte Carlo temperature scan with the model's ground state and spin waves (2 spins and 2 couplings per cell, supercells of some thousands of spins): 41 s on 16 vCPUs (AMD EPYC).", "Together these used 15 vCPU-hours."]}}